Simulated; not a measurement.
{"formula": "ScPt", "space_group": "Cmcm", "property": "relaxed structure and formation energy", "method": {"name": "r²SCAN", "program": "our DFT code", "known_error": "On alloys and other crystals with few anions or none in our tests, it missed measured formation enthalpies by 0.05 eV per atom and volumes by 1.5% on average. Its competing phases and elements may have used any of our builds. Put on one zero, their energies agreed within 0.13 meV per atom in nine of ten, but about one magnetic run in fifty ended in another state."}, "notes": ["A learned potential took the relaxation's first steps, and DFT finished it. No distortion of lower symmetry was looked for, except any that an order of spins or orbitals brings, so the crystal may be unstable against one.", "The values with spin–orbit coupling rest on a further run, with no atom moved. All the others leave it out. In our tests on six compounds, our DFT code and VASP differed by 0.01 eV per atom on average in the coupling's effect on the formation energy.", "The hull is built from a list of measured and predicted phases of these elements, in the same method. Most of those were relaxed by a learned potential and then loosely by DFT, which in a few left the potential's cell as it was.", "In our tests the cohesive energies of 22 transition metals missed by 0.4 eV per atom on average, and a compound carries its elements' errors in proportion.", "The states at the Fermi level are averaged over about 0.1 eV.", "A label such as Sc1 counts that element's sites, in the structure's order.", "The formation energy is relative to hcp Sc (ferromagnetic in r²SCAN, unlike the real metal; the moments lower that metal by about 40 meV per Sc atom) and fcc Pt."], "values": {"formation_energy_eV_per_atom": -1.32, "energy_above_hull_meV_per_atom": 0, "cohesive_energy_eV_per_atom": 6.17, "band_gap_eV": 0.0, "states_at_fermi_level_per_eV_per_atom": 0.53, "unenhanced_sommerfeld_coefficient_mJ_per_K2_per_mol_of_atoms": 1.25, "density_g_per_cm3": 11.01, "volume_Å3_per_atom": 18.11, "magnetic_order": "none", "formation_energy_with_spin_orbit_eV_per_atom": -1.295, "band_gap_with_spin_orbit_eV": 0.0, "states_at_fermi_level_with_spin_orbit_per_eV_per_atom": 0.54, "dimensions_of_bonding": 3, "is_polar": false, "nearest_neighbours_Å": {"Sc–Pt": 2.7}, "neighbours": {"Sc1": "8 Pt (2 at 2.70, 4 at 2.78 and 2 at 2.85 Å) and 6 Sc (2 at 3.19, 2 at 3.39 and 2 at 3.40 Å)", "Sc2": "7 Pt (1 at 2.71, 4 at 2.82 and 2 at 3.11 Å) and 8 Sc (2 at 3.39, 2 at 3.40 and 4 at 3.56 Å)", "Pt1": "8 Sc (4 at 2.78, 2 at 2.85 and 2 at 3.11 Å) and 4 Pt (2 at 3.05 and 2 at 3.15 Å)", "Pt2": "7 Sc (2 at 2.70, 1 at 2.71 and 4 at 2.82 Å) and 2 Pt at 3.05 Å"}, "lowest_mixture_of_other_formulas": [{"formula": "Sc6Pt5", "space_group": "Immm", "share_of_atoms": 0.611, "formation_energy_eV_per_atom": -1.22, "structure_is_from": "Alexandria"}, {"formula": "Sc3Pt4", "space_group": "R-3", "share_of_atoms": 0.389, "formation_energy_eV_per_atom": -1.272, "structure_is_by_analogy": true}], "energy_above_that_mixture_meV_per_atom": -79}, "measured": ["Measured on PtSc (CsCl type, Pm-3m): Sommerfeld coefficient 1.32 mJ/(K²·mol of atoms).", "Measured on PtSc (CsCl type, Pm-3m): band gap 0 eV (a metal, no gap).", "Measured on ScPt (phase not stated): formation enthalpy -1.086 eV/atom (298 K, high temperature calorimetry).", "Measured on PtSc (Pm-3m): formation enthalpy -209.6 kJ/mol, or -1.086 eV/atom.", "Measured on PtSc (Pm-3m): formation enthalpy -209.6 kJ/mol.", "Measured on ScPt (Pm-3m): volume 17.48 Å³/atom (diffraction).", "Measured on ScPt (Pm-3m): volume 17.45 Å³/atom (diffraction)."], "structure": {"cell": {"a": 3.398, "b": 19.407, "c": 4.394}, "sites": [["Sc", "4c", 0, 0.0596, 0.25], ["Sc", "4c", 0, 0.8072, 0.25], ["Pt", "4c", 0, 0.4418, 0.25], ["Pt", "4c", 0, 0.6675, 0.25]], "relaxed_in": "r²SCAN", "before_relaxation": {"source": "a calculated one from the Open Quantum Materials Database", "space_group": "Cmcm", "cell": {"a": 3.409, "b": 19.493, "c": 4.395}, "sites": [["Sc", "4c", 0, 0.0597, 0.25], ["Sc", "4c", 0, 0.8074, 0.25], ["Pt", "4c", 0, 0.4417, 0.25], ["Pt", "4c", 0, 0.6676, 0.25]]}}, "notes_on_the_results": {"notes": ["Another structure of this formula, one built by analogy with a form of LuPt, in space group Pnma, lies 14 meV per atom above the crystal.", "Another structure of this formula, a measured one (COD 1523662) in space group Pm-3m, lies 15 meV per atom above the crystal.", "The relaxed crystal is itself among the listed phases, one from OQMD.", "No lower state came from starting with parallel or opposed spins."]}, "run_times": {"relaxation_and_ground_state": ["The learned potential PET-MAD, first guess at the structure, which DFT may not use (8 atoms): 12 s on 4 vCPUs (AMD EPYC).", "Our DFT code, r²SCAN single point, 10 runs (8 atoms): from 11 s (240 k-points, light settings) to 39 s (640 k-points) on 4 vCPUs (Intel Xeon), summing to 4.1 min.", "Our DFT code, r²SCAN single point, 2 runs (16 atoms, 120 k-points, spin-polarised, light settings): 8 to 9 s each on 16 vCPUs (AMD EPYC).", "Our DFT code, r²SCAN relaxation, 2 runs (8 atoms, 5 steps): 6 s (640 k-points) and 11 s (336 k-points) on 16 vCPUs.", "Our DFT code, r²SCAN single point with band energies (8 atoms, 384 k-points, bands at 281 k-points): 6 s on 16 vCPUs (AMD EPYC).", "Our DFT code, r²SCAN single point with density of states (8 atoms, 189 k-points, 1,512-point k-mesh for the density of states): 9 s on 16 vCPUs (Intel Xeon).", "Our DFT code, r²SCAN+SOC single point with density of states (8 atoms, 189 k-points, 1,512-point k-mesh for the density of states): 17 s on 16 vCPUs (AMD EPYC).", "Together these used 35 vCPU-minutes."]}}